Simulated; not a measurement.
{"formula": "Ca4InGe4", "space_group": "C2/c", "property": "surface energy and work function", "of": {"face": "(0 0 1)", "termination": "half a plane of In, with Ca at 0.41 Å beneath it as cut"}, "method": {"name": "r²SCAN on a slab", "program": "dft", "known_error": "In our r²SCAN tests, work functions were 0.2 eV too low on average and up to 0.7 (37 faces of 16 crystals), and five elements' mean surface energies within 21% of measurement; compounds' are untested."}, "notes": ["The surface stress is rough: in our test on one face of a metal, it went from 0.8 to 1.9 N/m with the mesh and the thickness.", "The cut leaves half of one plane on each side, and a face that ends in a whole plane can have very different values.", "The cut breaks 18.6 Ca–Ge (3.08 to 3.30 Å), 13.0 Ca–Ca (3.72 to 3.82 Å), 7.4 Ca–In (3.42 to 3.55 Å) and 3.7 In–Ge (2.82 to 2.95 Å) bonds per nm², for the two new faces together.", "The slab is bare and stoichiometric. A learned potential (PET-OMat) chose its cut and starting positions, from which r²SCAN relaxed it. A reconstruction may have been missed, and no other thickness was tried."], "structure": {"cell": {"a": 18.486, "b": 5.81, "c": 8.32, "beta": 99.4}, "sites": [["Ca", "8f", 0.0777, 0.1417, 0.124], ["Ca", "8f", 0.1941, 0.3691, 0.7993], ["In", "4e", 0, 0.6543, 0.25], ["Ge", "8f", 0.0843, 0.3609, 0.4776], ["Ge", "8f", 0.1947, 0.1259, 0.4415]], "relaxed_in": "r²SCAN", "starting_structure": "a calculated one from the Materials Cloud three-dimensional crystals database, as copied in the data set Massive Atomic Diversity", "slab": {"atoms": 72, "thickness_A": 16.4, "surface_cell": {"a": 5.81, "b": 18.49, "gamma": 90.0}}}, "values": {"surface_energy_J_per_m2": 0.87, "work_function_eV": 2.62, "tensile_surface_stress_averaged_over_directions_N_per_m": 0.5, "outer_atoms_move_out_from_slab_middle_A": {"In": -0.12}}, "ground_state": {"method": "r²SCAN", "program": "dft", "energy_above_hull_meV_per_atom": 5, "magnetic_order": "none"}, "notes_on_the_results": {"notes": ["Another cut of this face gives 0.88 J/m², as the mean of its two sides."]}, "run_times": {"this_property": ["The learned potential PET-OMat, first guess at the structure, which DFT may not use (18 atoms): 11 s on 4 vCPUs (Intel Xeon).", "The learned potential PET-OMat, screening and relaxations of candidate slabs, 3 runs (at most 112 atoms): from 41 s (1 face) to 5.9 min (16 faces) on 16 vCPUs (AMD EPYC), summing to 7.3 min.", "r²SCAN relaxation in a fixed cell, 5 runs (cell with vacuum): from 91 s (36 atoms, 35 k-points, 5 steps) to 4.2 min (72 atoms, 14 k-points, 6 steps) on 16 vCPUs, summing to 12 min.", "r²SCAN single point, 9 runs: from 71 s (18 atoms, 480 k-points) to 4.1 min (72 atoms, 30 k-points, cell with vacuum) on 16 vCPUs, summing to 19 min.", "Together these used 10 vCPU-hours.", "These runs were for 5 cuts of its faces together."]}}